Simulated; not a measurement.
{"formula": "Ba2ZnSnTe5", "space_group": "Cmc2_1", "property": "Bader charges", "method": {"name": "r²SCAN+rVV10, with Bader's analysis of the density", "program": "our DFT code", "known_error": "In our tests on over 100 crystals, our DFT code's and VASP's mean charges of an element differed by 0.01 e in the median, and by about 0.3 e at most, in perchlorates, where our DFT code's match a calculation with all the electrons."}, "notes": ["Sites are numbered by element in the order of the structure's list, and are given only where an element's atoms differ by 0.05 e or more.", "A Bader charge is not an oxidation state: in a salt it's usually smaller, and in an alloy it also counts how the atoms share the space.", "Our own script averages the atoms' charges, and gives any maximum of the density on a bond between two like atoms of a non-metal or metalloid to those atoms.", "Electrons between the atoms, as in an electride, count as an atom's unless the density has a maximum there.", "The values leave out spin–orbit coupling."], "structure": {"cell": {"a": 4.516, "b": 21.974, "c": 12.6}, "sites": [["Ba", "4a", 0, 0.1146, 0], ["Ba", "4a", 0, 0.1158, 0.4177], ["Zn", "4a", 0, 0.4553, 0.139], ["Sn", "4a", 0, 0.2326, 0.7077], ["Te", "4a", 0, 0.0828, 0.7186], ["Te", "4a", 0, 0.275, 0.047], ["Te", "4a", 0, 0.2756, 0.3679], ["Te", "4a", 0, 0.3642, 0.7087], ["Te", "4a", 0, 0.5, 0.9529]], "relaxed_in": "r²SCAN+rVV10", "starting_structure": "a calculated one from the Alexandria database"}, "values": {"mean_charges_e": {"Ba": 1.4, "Zn": 0.52, "Sn": 0.76, "Te": -0.81}, "charges_of_unlike_sites_e": {"Te1": -0.77, "Te2": -0.63, "Te3": -0.62, "Te4": -1.02, "Te5": -1.03}, "mean_basin_volumes_Å3": {"Ba": 28.3, "Zn": 19.5, "Sn": 23.4, "Te": 42.6}}, "ground_state": {"method": "r²SCAN+rVV10", "program": "our DFT code", "energy_above_hull_meV_per_atom": 72, "magnetic_order": "none"}, "run_times": {"this_property": ["Our DFT code, r²SCAN+rVV10 single point with Bader charges (18 atoms, 160 k-points): 61 s on 16 vCPUs (AMD EPYC)."]}}